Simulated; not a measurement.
{"formula": "Pb5Ti5O14", "space_group": "P1", "property": "spontaneous polarisation and its reversal", "method": {"name": "r²SCAN+U (U = 1.4 eV on Ti), with a search for a non-polar structure from which the Berry phase could be followed, at 0 K", "program": "The DFT code, with our own scripts for that search", "known_error": "In our tests on eight crystals a second program repeated the reference's energy within about 4 meV per atom, but those references all had sound paths to their crystals, and lay less than 200 meV per atom above them."}, "notes": ["The reference was relaxed with its symmetry held, and is given with its own axes, origin and order of sites.", "The search went on to far references, which take a large shear, or a shift of over 1.2 Å for some atom or 0.56 Å as a root mean square.", "Of six far references that were found, DFT was given only the two that a learned potential, PET-OMat, chose after relaxing each itself. No value here is the potential's.", "References were sought only in the crystal's primitive cell. An antipolar order that needs a larger cell wasn't tried, and could lie far lower, even below the crystal.", "Beside a near reference, a far one is taken for the top of the polar well only where a firm path with a low barrier leads to it.", "Where a cation has a lone pair, as Pb, Bi and Sn can, r²SCAN can greatly overstate the polar distortion, as it did in PbTiO₃ and Sn₂P₂S₆.", "Spin–orbit coupling, which the path leaves out, may narrow the gap along it, and if it closes the gap the polarisation doesn't hold.", "The remaining notes are on the crystal's structure and ground state.", "In our tests on oxides, the gap in r²SCAN with a U missed measured ones by 0.5 eV on average, and was about as often too wide as too narrow."], "values": {"spontaneous_polarisation_μC_per_cm2": null, "switching_barrier_upper_bound_meV_per_atom": null, "polar_well_depth_upper_bound_meV_per_atom": 19.3, "ideal_switching_field_upper_bound_MV_per_cm": null, "reference_energy_above_the_crystal_meV_per_atom": 19.3, "reference_structure": {"space_group": "P-1", "cell": {"a": 5.642, "b": 6.834, "c": 8.75, "alpha": 75.37, "beta": 71.88, "gamma": 88.67}, "sites": [["Pb", "1a", 0, 0, 0], ["Pb", "2i", 0.2303, 0.7603, 0.5972], ["Pb", "2i", 0.4173, 0.6098, 0.213], ["Ti", "1c", 0, 0.5, 0], ["Ti", "2i", 0.1705, 0.2714, 0.6069], ["Ti", "2i", 0.4085, 0.115, 0.1927], ["O", "1d", 0.5, 0, 0], ["O", "1g", 0, 0.5, 0.5], ["O", "2i", 0.1036, 0.4027, 0.7987], ["O", "2i", 0.1173, 0.8951, 0.2969], ["O", "2i", 0.2015, 0.297, 0.0983], ["O", "2i", 0.2965, 0.7025, 0.8975], ["O", "2i", 0.3113, 0.2044, 0.3994], ["O", "2i", 0.3933, 0.105, 0.7032]]}}, "structure": {"cell": {"a": 5.984, "b": 7.084, "c": 8.531, "alpha": 77.28, "beta": 72.55, "gamma": 82.97}, "sites": [["Pb", "1a", 0, 0, 0], ["Pb", "1a", 0.1809, 0.8261, 0.6362], ["Pb", "1a", 0.4118, 0.6263, 0.2192], ["Pb", "1a", 0.6119, 0.4287, 0.8151], ["Pb", "1a", 0.8041, 0.2217, 0.4086], ["Ti", "1a", 0.0508, 0.523, 0.0136], ["Ti", "1a", 0.227, 0.3495, 0.6018], ["Ti", "1a", 0.4349, 0.1352, 0.2091], ["Ti", "1a", 0.617, 0.9587, 0.7981], ["Ti", "1a", 0.8342, 0.7418, 0.4049], ["O", "1a", -0.0099, 0.2012, 0.6758], ["O", "1a", -0.0027, 0.682, 0.1818], ["O", "1a", 0.0919, 0.5851, 0.4852], ["O", "1a", 0.1906, 0.4904, 0.7849], ["O", "1a", 0.2019, 0.9861, 0.2852], ["O", "1a", 0.3009, 0.3759, 0.0864], ["O", "1a", 0.3985, 0.2872, 0.383], ["O", "1a", 0.42, 0.7749, 0.8882], ["O", "1a", 0.4811, 0.1855, 0.6855], ["O", "1a", 0.6007, 0.0796, 0.9834], ["O", "1a", 0.6085, 0.5835, 0.4812], ["O", "1a", 0.6922, 0.9775, 0.2859], ["O", "1a", 0.7958, 0.8845, 0.5874], ["O", "1a", 0.7959, 0.3962, 0.0804]], "relaxed_in": "r²SCAN+U (U = 1.4 eV on Ti)", "starting_structure": "a calculated one from the Alexandria database"}, "ground_state": {"method": "r²SCAN+U", "program": "dft", "energy_above_hull_meV_per_atom": 108, "magnetic_order": "none"}, "notes_on_the_results": {"notes": ["No firm polarisation or barrier is given. The reference is a non-polar structure halfway to the reversed crystal, but it has no gap, or one under 0.15 eV, in r²SCAN+U (whose gaps are usually too narrow). Followed across the little gap that is left, its path gives a polarisation of 120 μC/cm² along [−1 −0.67 0.33] and a barrier of 19.3 meV per atom, which are too unsure to be given as values. Each atom is taken straight to a nearby place of its kind in the reversed copy, so routes on which a group turns far, and most on which layers slide, aren't tried.", "A far one, in space group C2/m, lies 17.8 meV per atom above the crystal. It gives no polarisation, since it has no gap, or one under 0.15 eV, in r²SCAN+U (whose gaps are usually too narrow)."]}, "run_times": {"this_property": ["r²SCAN+U relaxation, 8 runs (24 atoms): from 17 s (60 k-points, 9 steps) to 86 s (140 k-points, 9 steps) on 16 vCPUs, summing to 7.4 min.", "r²SCAN+U relaxation (24 atoms, 72 k-points, 2 steps): 23 s on 4 vCPUs (AMD EPYC 9R45).", "r²SCAN+U relaxation (24 atoms, 60 k-points, 16 steps): 7 s on one H100 GPU.", "r²SCAN+U single point (24 atoms, 144 k-points): 22 s on 16 vCPUs (AMD EPYC).", "r²SCAN+U single point (24 atoms, 144 k-points): 65 s on 4 vCPUs (Intel Xeon 6975P-C).", "r²SCAN+U single point with band energies, 2 runs (24 atoms, 144 k-points): 3 s (bands at 15 k-points) and 4 s (bands at 197 k-points) on one H100 GPU.", "r²SCAN+U single point with band energies (24 atoms, 144 k-points, bands at 45 k-points): 38 s on 16 vCPUs (Intel Xeon).", "r²SCAN+U single point with Berry-phase polarisation, 7 runs (24 atoms, 120 k-points): 88 s to 5.7 min each on 4 vCPUs, summing to 18 min.", "The learned potential PET-OMat, screening of polarisation-switching paths (24 atoms, 6 paths): 41 s on 4 vCPUs (Intel Xeon).", "Together these used 3.6 vCPU-hours and 14 s of an H100."]}}